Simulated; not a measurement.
{"formula": "Zn4B6O12S", "space_group": "I-43m", "property": "electronic permittivity and Born charges", "method": {"name": "HSE06 perturbation theory, with the ions held, on the structure from r²SCAN", "program": "dft", "known_error": "In our tests of HSE06 on 19 crystals without moments, the electronic permittivity was typically 2% from the measured one, and at worst 35% too low."}, "notes": ["The indices and the reflectance, at normal incidence, hold well below the gap and above the vibrations, and the polarisability is by Clausius and Mossotti's relation.", "Tensors have x along a and y in the plane of a and b, and a Born tensor is that of the atom at its site's listed position, with a row for each direction of the field.", "The structure's stability wasn't tested in HSE06.", "The remaining notes are on the crystal's structure and ground state.", "The gap in r²SCAN is typically 20 to 30% too narrow, by our tests."], "structure": {"cell": {"a": 7.622}, "sites": [["Zn", "8c", 0.1711, 0.1711, 0.1711], ["B", "12d", 0.25, 0.5, 0], ["O", "24g", 0.1429, 0.1429, 0.425], ["S", "2a", 0, 0, 0]], "relaxed_in": "r²SCAN", "starting_structure": "a measured one from the Crystallography Open Database"}, "values": {"electronic_permittivity": 3.15, "refractive_index": 1.77, "principal_refractive_indices": [1.774, 1.774, 1.774], "birefringence": 0.0, "reflectance_below_the_gap": 0.078, "electronic_polarisability_Å3_per_formula_unit": 22.1, "electronic_permittivity_tensor": [[3.15, 0, 0], [0, 3.15, 0], [0, 0, 3.15]], "born_charges_e": [{"site": "Zn", "mean": 2.08, "tensor": [[2.08, 0.08, 0.08], [0.08, 2.08, 0.08], [0.08, 0.08, 2.08]]}, {"site": "B", "mean": 2.57, "tensor": [[2.59, 0, 0], [0, 2.56, -0.09], [0, 0.09, 2.56]]}, {"site": "O", "mean": -1.88, "tensor": [[-1.89, 0.7, 0.01], [0.7, -1.89, 0.01], [0.04, 0.04, -1.86]]}, {"site": "S", "mean": -1.24}]}, "ground_state": {"method": "r²SCAN", "program": "dft", "energy_above_hull_meV_per_atom": 0, "magnetic_order": "none"}, "run_times": {"this_property": ["HSE06 single point (23 atoms, 3×3×3 k-mesh): 21 s on 16 vCPUs (Intel Xeon).", "HSE06 DFPT permittivity and Born charges with their ground state (23 atoms, 3×3×3 k-mesh): 2.4 min on 16 vCPUs (Intel Xeon).", "Together these used 43 vCPU-minutes."]}}